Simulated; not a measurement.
{"formula": "Ti2PtN", "space_group": "R-3m", "property": "plasma frequency and Fermi velocity", "method": {"name": "r²SCAN", "program": "The DFT code and BoltzTraP2 26.3.1", "known_error": "In our tests on 28 metals, its plasma frequencies missed the measured ones by 13% in the median and were mostly too high, most of all in the magnets Fe and FeSn, at 1.7 and 2.6 times the measured."}, "notes": ["BoltzTraP2 interpolated the bands from 512 irreducible k-points. The sums over the Fermi surface are at 300 K, without spin–orbit coupling. The plasma frequency is Drude's, unscreened. All electrons are taken to have one mean free path λ, which isn't calculated. Correlations that make electrons heavier are left out."], "structure": {"cell": {"a": 2.955, "c": 20.099}, "sites": [["Ti", "6c", 0, 0, 0.2249], ["Pt", "3a", 0, 0, 0], ["N", "3b", 0, 0, 0.5]], "relaxed_in": "r²SCAN", "starting_structure": "a calculated one from the Alexandria database"}, "values": {"plasma_frequency_eV": 4.36, "rms_fermi_velocity_1e5_m_per_s": 4.17, "resistivity_times_mean_free_path_1e-16_ohm_m2": 11.7, "lowest_plasma_frequency_eV": 2.25, "highest_plasma_frequency_eV": 5.09, "resistivity_times_mean_free_path_along_best_axis_1e-16_ohm_m2": 8.68, "resistivity_times_mean_free_path_along_worst_axis_1e-16_ohm_m2": 39.6}, "ground_state": {"method": "r²SCAN", "program": "dft", "energy_above_hull_meV_per_atom": 78, "magnetic_order": "none"}, "notes_on_the_results": {"notes": ["The plasma frequency is 5.09 eV in the ab plane and 2.25 along c, with a root mean square of 4.36. On their own k-mesh, these sums have 0.53 states per eV and atom at the Fermi level.", "The resistivity times λ is 8.68 × 10⁻¹⁶ Ω m² in the ab plane and 39.6 along c, with a harmonic mean of 11.7.", "The remaining notes are on the crystal's structure and ground state.", "Another structure of this formula, one from Alexandria in space group Cmcm, lies 57 meV per atom below the crystal."]}, "run_times": {"this_property": ["r²SCAN single point with band energies, 3 runs (4 atoms, 1,024 k-points): from 11 s (bands at 169 k-points) to 15 s (bands at 320 k-points) on 4 vCPUs (Intel Xeon), summing to 40 s.", "BoltzTraP2, band interpolation and Boltzmann transport, 2 runs (4 atoms, 4 bands): 5 s (169 irreducible k-points) and 5 s (512 irreducible k-points) on 4 vCPUs (Intel Xeon).", "Together these used 3.3 vCPU-minutes."]}}